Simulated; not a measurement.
{"formula": "ZnBeTe2", "space_group": "Pmn2_1", "property": "point defect", "of": {"defect": "Zn vacancy"}, "method": {"name": "r²SCAN+rVV10 supercell at one k-point, searched from several starting structures in PBEsol, corrected for its size, and set against HSE06's band edges", "program": "VASP 6.6.1, with our DFT code for the band edges and the permittivity, and pydefect 0.10.1 for the correction", "known_error": "This sort of defect wasn't checked systematically, but donors' levels deeper than 0.1 eV were 0.4 eV from measured ones on average, and anion vacancies' 0.6 eV, and localised holes were up to 0.8 eV too deep; formation energies were 0.5 eV off for Schottky and Frenkel pairs, nearly all in halides, and a like calculation of neutral oxygen vacancies was 0.8 eV off."}, "notes": ["Charges from +4 to −2 were calculated, in a supercell of 48 atoms whose images lie 10.2 Å apart. There, at one mean-value k-point, away from Γ, VASP relaxed 37 defect structures with PBEsol, and then, with r²SCAN+rVV10, the best at each charge that the defect held. A relaxation stops, often at its first step in the second functional, once it is predicted to gain under 4 meV more in the first or 8 meV in the second, and that gain is counted. One that runs out of steps may have up to 50 meV left. The size correction (after Kumagai and Oba) uses a static permittivity of 9.2 to 9.4 by axis.", "At a charge of 0 or above, the vacancy's holes can bond the anions around it in many ways. So further starting structures brought those anions together, or moved one towards the empty site. The most promising new structures, if any, were also relaxed in r²SCAN+rVV10, and count where it finds them clearly lower. A still lower one isn't ruled out.", "The remaining notes are on the crystal's structure and ground state.", "The gap in r²SCAN+rVV10 is typically 20 to 30% too narrow, by our tests.", "With spin–orbit coupling a gap in r²SCAN+rVV10 is usually too narrow, so it needn't be nearer the real one than the gap without."], "caution": "Some of these results are doubtful; see the notes after them.", "values": {"host_band_gap_eV": 2.63, "stable_charges": [0, -1, -2], "further_charges_may_be_stable": true, "transition_levels": [{"charges": "0/-1", "above_valence_band_eV": null, "below_conduction_band_eV": null}, {"charges": "-1/-2", "above_valence_band_eV": 0.59, "below_conduction_band_eV": 2.03}], "formation_energy_with_fermi_level_at_valence_band_top_eV": {"0": null, "-1": 2.01, "-2": 2.6}, "formation_energy_with_fermi_level_in_mid_gap_eV": -0.02, "growth_for_these_energies": {"favours_the_defect": "most", "chemical_potentials_from_elements_at_0_K_eV": {"Zn": -1.07}, "in_equilibrium_with": ["the phases into which the crystal would decompose, in its place", "elemental Te", "solid ZnTe from the Materials Project"]}, "opposite_growth": {"chemical_potentials_from_elements_at_0_K_eV": {"Zn": -0.15}, "in_equilibrium_with": ["the phases into which the crystal would decompose, in its place", "elemental Be", "solid BeTe from the Materials Project", "solid ZnTe from the Materials Project"], "adds_to_formation_energy_eV": 0.92}, "unpaired_electrons": {"-1": 1, "-2": 0}}, "structure": {"cell": {"a": 4.134, "b": 8.298, "c": 5.859}, "sites": [["Zn", "2a", 0, 0.1342, 0], ["Be", "2a", 0, 0.6169, 0.0014], ["Te", "2a", 0, 0.3887, 0.2672], ["Te", "2a", 0, 0.8625, 0.229]], "relaxed_in": "r²SCAN+rVV10", "starting_structure": "a calculated one from the Alexandria database"}, "ground_state": {"method": "r²SCAN+rVV10", "program": "our DFT code", "energy_above_hull_meV_per_atom": 13, "magnetic_order": "none"}, "notes_on_the_results": {"notes": ["Aligned by the mean electrostatic potential, HSE06's valence-band top lies 0.27 eV below r²SCAN+rVV10's, and its conduction-band bottom 0.17 eV above r²SCAN+rVV10's, whose gap is 2.19 eV with the supercell's settings. These values leave out spin–orbit coupling, which narrows the ground state's gap by 0.25 eV. Unless it is said below, a deep level stays put while those edges move, so its depth changes by that edge's shift.", "The level (0/−1) isn't given: a further hole may well be held like the one before it, but this method can't show how deeply. At the level (−1/−2) the hole is localised on and around one Te (one with 1 Be and 2 Zn neighbours), though it is at the point of spreading. Its energy is taken from the orbital that it empties, in the distorted cell with that orbital filled, since r²SCAN would spread it out, and moves with the valence-band top from r²SCAN to HSE06. In our tests holes that spread this far over their neighbours came out 0.2 to 0.3 eV too deep in a cell of the usual size. It isn't known whether the defect can turn positive.", "At a charge of −2, its 4 nearest Te (at first 2.62 Å away) move about 0.15 Å inwards. At a charge of −1 the defect has the localised hole. 38% of its orbital is on one Te, with 28% in all on two more Te nearby. The first Te's bond to Be, of 2.40 Å, lengthens by 0.04 Å, and its 2 bonds to Zn, of 2.57 Å, lengthen by 0.08 Å. The Te moves 0.20 Å relative to those neighbours.", "These energies put the crystal 13 meV per atom above its competing phases of other formulas, which is within the functional's error, so it is taken as level with them, which narrows the chemical potentials' range or fixes them.", "The following capture's numbers are only for information, and aren't settled, since the carrier is loosely trapped, and in GaN such a one's emission came out 0.8 eV too low. At a charge of −1 the defect can capture an electron from the conduction-band bottom, which frees 2.03 eV. The atoms then move, by 3.4 amu^½ Å in mass-weighted distance, and give 0.29 eV to phonons, so the emission peaks at 1.74 eV. Of that relaxation, 0.03 eV is the correction for the cell's size, mostly for the ions' polarisation beyond it. The motion and its forces are only those within the cell. By the forces that set off that motion, the phonons' mean energy is 25 meV, and so the Huang–Rhys factor is 12. That makes the band 0.20 eV wide at half its height in the cold, and 0.30 eV at 300 K. The two states' parabolas cross 2.6 eV up, which is the classical barrier to capture without light. Any error in HSE06's gap passes into these energies.", "These further numbers aren't settled. A state at a charge of 0 isn't counted, since this method can't put a further, loosely held hole on the same footing as the trapped first one. If it is counted, then by r²SCAN+rVV10's own states, at +4, +3, +2, +1, 0, −1 and −2, without the trapped one, (0/−1) lies 0.07 eV inside the valence band. A carrier in a wide orbital is counted from its band edge there, and moves with it from r²SCAN to HSE06. The energy of so spread a hole depends on the cell. At its one k-point, the perfect crystal's highest filled level lies 0.44 eV below the valence-band top.", "These numbers aren't settled, and are only for information. With the Fermi level at the valence-band top, the formation energy came out at 1.95 eV or less at a charge of 0. A bound isn't a run's energy, but that of the next charge with a weakly bound carrier added.", "With the Fermi level less than 1.32 eV below the conduction-band bottom its energy is below zero, so it would form until it had pushed the Fermi level back.", "HSE06 often makes so wide a gap too narrow, by a few tenths of an eV or, in the widest, by over 2 eV, so levels may lie further from one edge or both than is given, and one just inside the true gap may be missed. The edges' error also passes into the formation energies of charged states, and of those with a shallow or localised carrier."]}, "run_times": {"this_property": ["Our DFT code, r²SCAN single point, 2 runs (8 atoms): 7 s (48 k-points) and 15 s (210 k-points) on 4 vCPUs (AMD EPYC).", "Our DFT code, r²SCAN single point with band energies, 2 runs (8 atoms, 48 k-points): 13 s (bands at 18 k-points) and 26 s (bands at 87 k-points) on 4 vCPUs (AMD EPYC).", "Our DFT code, HSE06 single point with band energies (8 atoms, 64 k-points, bands at 1 k-point): 46 s on 16 vCPUs (Intel Xeon).", "Our DFT code, r²SCAN single point with band energies (8 atoms, 108 k-points, bands at 4 k-points): 11 s on 4 vCPUs (Intel Xeon).", "Our DFT code, r²SCAN DFPT Γ-point phonons, permittivity and Born charges with their ground state (8 atoms, 80 k-points, 350-point k-mesh for the density and further k-points of its own for the field's response): 74 s on 16 vCPUs (Intel Xeon).", "pydefect, finite-size charge corrections, 42 runs: 2 to 4 s each on 4 vCPUs, summing to 1.8 min.", "Its runs, timed or not, include those on the perfect crystal, and any on an element, but not those behind its hull of competing phases."]}}